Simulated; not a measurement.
{"title": "A matched pair for the selective deposition of Mo: MoO₂Cl₂, with BuPO₃H₂ as the inhibitor, on Mo(110) and on TiO₂", "precursor": "MoO₂Cl₂ [dichlorodioxomolybdenum]", "inhibitor": "BuPO₃H₂ [butylphosphonic acid]", "co-reactant": "H₂ [hydrogen]", "series": ["Selective deposition: MoO₂Cl₂ [dichlorodioxomolybdenum], after each inhibitor, on two surfaces. The first is bare Mo(110), and the second is amorphous TiO₂ with 4.1 OH per nm²", "Selective deposition: MoO₂Cl₂ [dichlorodioxomolybdenum], after BuPO₃H₂ [butylphosphonic acid], on two surfaces. The first is bare Mo(110), and the second is each member in turn"], "method": "Plane-wave PAW DFT, on periodic slabs. Learned potentials quenched any glass and proposed the poses and paths, and r²SCAN+rVV10 refined the lowest, so it gives the structures, bond lengths and charges. The other functionals' energies are single points on those structures, with hybrids only where the slab has a gap. A lower pose or path may exist, and only a few sorts of first reaction were searched. On a layer those were up to three sorts at what is left of the surface, and one attack on the inhibitor.", "known_errors": "Such calculations failed our test of whether they predict a measured selectivity. A kinetic rule, which we fixed beforehand, turned their energies into a call of growth on one surface, on the other, or with no selectivity. It was right for 22 of 50 published cases (44%), where always saying “no selectivity” is right for 25. Of the 25 selective cases it got 6 and had 3 backwards, and it called 9 of the other 25 selective. Where all the functionals agreed it was right for 19 of 38. On 24 further cases it got 11, as does that same guess. This tests the slabs, the energies and that rule together, and says nothing of any one energy's accuracy. The simpler comparisons of rates that are given here weren't tested themselves, and neither they nor the methods' agreement should be read as a forecast of whether or where a film grows. Each surface is one small, ideal patch, which is taken to stay as it is. A rate is that of the most reactive site that was found, however scarce, so a face with few such sites can seem as reactive as one with many. Steps, grain boundaries, dirt, later reactions, the precursor's decomposition in the gas and the growth of nuclei are left out, so a ratio of first steps' rates isn't a film's selectivity. This method's transition states missed our check against measurements: r²SCAN+rVV10 put 18 of 19, mostly of small molecules on silicon and metals, lower against the gas than experiments do, and was off by 0.38 eV on average (76% of their mean size, or 3.7 decades in a rate at 250 °C), and rev-vdW-DF2 by 0.30 eV (59%). A second check judged r²SCAN+rVV10's mean errors by pass marks that we fixed beforehand. Its measurements are mostly of small molecules, and its desorptions mostly of weakly bound ones, near 200 K. The 55 free-energy barriers to desorption from metals were 22% off, mostly too high, which passes, but is no better than guessing one value for all (rev-vdW-DF2 was 30% off, mostly too low, and misses). Without Au and Ag r²SCAN+rVV10's error is 32%, which would miss. The 31 on bare oxides and graphite were 18% off, which passes (rev-vdW-DF2 was 29% off, and misses). The 20 prefactors of desorption were 1.5 decades off, mostly too high, which only just passes, but is no better than guessing one value for all. The 16 free-energy barriers to a first reaction on metals were 26% off, mostly too low, which misses (rev-vdW-DF2 was 26% off, mostly too low, and misses). The 14 free-energy barriers to a layer's decomposition on metals were 51% off, mostly too high, which misses, and is no better than guessing one value for all (rev-vdW-DF2 was 50% off, and misses). The worst was four times too high, in a perfect layer that left its fragments no free site, and 3 more layers gave no value. The 10 chances that a precursor reacts at a collision were 4.2 decades off, too high in 8, which misses, and is no better than guessing one value for all (rev-vdW-DF2 was 4.0 decades off, too high in 8, and misses). About half of those references are our estimates from the dose that saturates a face, whereas the calculation is for its best site. The 12 chances that H₂ or CH₄ reacts at a collision with a metal were 1.6 decades off, too high in 12, which passes (rev-vdW-DF2 was 1.0 decades off, too high in 10, and passes). The 43 full layers' densities were 27% off, which misses. On metals the outcome was right for 42 of 43 molecules that react on heating, and 18 of 27 that leave whole, which misses. Another 5 of its slowest cases hadn't ended. No rate was checked for a precursor of Mo, Ru or Hf, on a native oxide, or for any precursor on a layer.", "definitions": "Energies are electronic ones, in eV, with no zero-point term. A binding energy, a top and a reaction energy count from the surface and the molecule apart, and are negative where they lie lower. A reaction's top is its highest saddle, or what stands in for one, and its products may lie higher still. Its barrier is that top above the whole molecule's bound state, as it's given. No barrier was searched between that state and the gas or a path's start, so the desorption barrier is taken as the binding's size. A reaction's values are those of the site where its path was followed, and its product may lie lower at another. A table of the fastest reaction's rates takes each method's own fastest at each temperature. But on a layer each reaction's way in from the gas was followed too, and gives the top where it's the harder step. A layer's loss counts from the intact layer, with any co-reactant apart. It's that of one of the better-held molecules, so a weaker one may go sooner, and the last ones later. A method that has no value for it is given r²SCAN+rVV10's in the fates. Those and the uptakes are a freshly dosed layer's, before any co-reactant. A star marks what is bound to the surface, and ·H a molecule or ligand that has taken up a hydrogen.", "rates": {"about": "Rates are by transition-state theory, from each named method's energies on r²SCAN+rVV10's structures, with a value for each temperature. The spread is the range of the methods' logarithms. rev-vdW-DF2 and optB88-vdW are close kin, so their agreement shows little. Gases are ideal, with their translation, rigid rotation, symmetry number and spin. Calculated vibrations are r²SCAN+rVV10's harmonic ones, of the whole molecule and of the surface's light atoms that it engages. A small imaginary one counts as real, and any under 50 cm⁻¹ is raised to that. Vibrations from the clean face are r²SCAN+rVV10's harmonic ones for the same sort of state without the inhibitor, so they leave out any entropy that crowding takes. Estimated vibrations come from a rule of ours, which turns a gas's rigid motions into soft vibrations and is fitted to calculated ones, so their prefactors are only typical ones. On 919 calculated states, most of them outside that fit, it misses the free energy's thermal part by 12% on average (about 13-fold in a rate at 280 °C), and by far more with bulky ligands, so it's shifted to match a like calculated state where there is one. Every site is taken to cover 0.2 nm², to match the calculated one, to ignore its neighbours and to trap each molecule that strikes it while it's empty. Desorption follows from that by detailed balance. “At once” marks a constant over kT/h, about 10¹³ s⁻¹, where this theory fails and no spread is given. A reaction's rate is how fast an unreacted site is converted for good, if that were its only reaction. A product can fall back until its by-product leaves, or until a further step uses it up, which is assumed to take a second. Only the time that a site spends unreacted is counted, so a rate can exceed that step's. A reaction with no barrier, whose product lies below the bound molecule, is taken straight from the gas, with no wait as that molecule, so its rate is an upper limit. A layer's group that leaves as a molecule counts as lost only once it's in the gas. An H atom that splits off an arriving molecule on a metal is assumed not to return. The rate includes the wait for a molecule, so it can't exceed the collisions, and methods that all reach that limit may still differ on the barrier. Tunnelling, other conformers and a weakly bound molecule's free gliding are left out, so the spread isn't the whole error. These are single steps on an ideal face, and not rates of growth.", "celsius": [250, 400, 550], "pressures_Pa": {"precursor": 10, "inhibitor": 100, "co-reactant": 100}}, "surfaces": {"Mo(110)": {"is": "bare Mo(110)", "work_function_eV": {"r²SCAN+rVV10": 4.74}}, "TiO₂": {"is": "amorphous TiO₂ with 4.1 OH per nm²", "note": "This is one patch of 1.5 nm² of one glass, whose sites differ from each other and from other patches'. It has a hollow about 5 Å deep.", "slab's_band_edges_from_the_vacuum_eV": {"r²SCAN+rVV10": {"highest_filled": -7.82, "lowest_empty": -4.6}, "HSE06-D3(BJ)": {"highest_filled": -8.55, "lowest_empty": -4.15}}}}, "precursor_on_the_clean_surfaces": {"Mo(110)": {"cell": "1.12 nm², 64 atoms before the gas, 3×3 k-points and 540 eV", "doubts": ["Some of these results are doubtful; see the notes after them."], "whole_molecule": {"held_by": "4 bonds between its Mo and the face's Mo, 4 bonds between its O and the face's Mo and 5 bonds between its Cl and the face's Mo", "shortest_distances_Å": {"its Mo to the face's Mo": 2.39, "its O to the face's Mo": 1.91, "its Cl to the face's Mo": 2.51}, "its_most_stretched_bond": "Mo–Cl, by 27%", "bader_charge_of_the_bound_molecule_e": -2.42, "binding_energy_eV": {"r²SCAN+rVV10": -5.06, "rev-vdW-DF2": -4.54, "optB88-vdW": -4.52, "spread": "0.54 eV (11%)"}, "vibrations": "calculated", "desorption": {"log10_prefactor_per_second_at_400_C": 17.6, "log10_rate_constant_per_second": {"r²SCAN+rVV10": [-30.1, -19.5, -12.7], "rev-vdW-DF2": [-25.1, -9.5], "optB88-vdW": [-24.9, -15.4, -9.4]}}}, "fastest_reaction_by_r²SCAN+rVV10_at_400_C": {"equation": "MoO₂Cl₂ → MoO₂Cl* + Cl*", "doubts": ["Some of these results are doubtful; see the notes after them."], "sort": "scission of its Mo–Cl bond", "bader_charge_of_the_gas's_atoms_at_its_end_e": -2.71, "reaction_energy_eV": {"r²SCAN+rVV10": -5.98, "rev-vdW-DF2": -5.35, "optB88-vdW": -5.3, "spread": "0.68 eV (11%)"}, "vibrations": "calculated", "notes_on_the_results": {"doubts": ["No barrier was found on the path to its product, so its rate is an upper limit.", "Its reaction energy is that of a lower form of the product, to which no way was calculated."]}}, "other_reactions": [{"equation": "MoO₂Cl₂ → MoOCl* + O* + Cl*, in which further bonds part too", "doubts": ["Some of these results are doubtful; see the notes after them."], "r²SCAN+rVV10": {"reaction_energy_eV": -6.15}, "notes_on_the_results": {"doubts": ["Another proposed path, which might be lower, came to nothing in DFT.", "One of its bonds parts where no saddle was located, so its saddle is that of another stage.", "Bonds other than its own changed too, and the energies include that."]}}], "notes_on_the_results": {"doubts": ["The bound molecule has a bond far longer than in the gas (Mo–Cl, by 27%), so it's only loosely called whole.", "The single point of the bound molecule has a force of 0.18 eV/Å, where the run that made its structure had 0.02. That run had no spin, and the single point has moments."]}}, "TiO₂": {"doubts": ["Some of these results are doubtful; see the notes after them."], "whole_molecule": {"held_by": "1 bond between its O and the face's Ti and 1 bond between its Mo and the face's O", "shortest_distances_Å": {"its O to the face's Ti": 2.08, "its Mo to the face's O": 2.14}, "its_most_stretched_bond": "Mo–Cl, by 5%", "bader_charge_of_the_bound_molecule_e": -0.06, "binding_energy_eV": {"r²SCAN+rVV10": -1.39, "rev-vdW-DF2": -1.07, "optB88-vdW": -1.27, "HSE06-D3(BJ)": -1.42, "ωB97M-V": -1.32, "spread": "0.35 eV (25%)"}, "vibrations": "calculated", "desorption": {"log10_prefactor_per_second_at_400_C": 18.2, "log10_rate_constant_per_second": {"r²SCAN+rVV10": [6.3, 9.0, 10.6], "rev-vdW-DF2": [9.3, 11.3, 12.6], "optB88-vdW": [7.5, 9.9, 11.4], "HSE06-D3(BJ)": [5.9, 8.7, 10.4], "ωB97M-V": [7.0, 9.5, 11.1], "spread": [3.4, 2.2]}}}, "fastest_reaction_by_r²SCAN+rVV10_at_400_C": {"equation": "O–H* + MoO₂Cl₂ → O–MoO₂Cl* + HCl", "doubts": ["Some of these results are doubtful; see the notes after them."], "sort": "exchange of its Cl with the face's O–H", "lengths_at_its_top_Å": {"O–H, parting": 1.35, "H–Cl, forming": 1.45, "Mo–O, forming": 2.04}, "reaction_energy_with_the_by_product_in_the_gas_eV": {"r²SCAN+rVV10": -0.6, "rev-vdW-DF2": -0.46, "optB88-vdW": -0.55, "HSE06-D3(BJ)": -0.85, "ωB97M-V": -0.67, "spread": "0.39 eV (65%)"}, "desorption_barrier_of_the_by_product_eV": {"r²SCAN+rVV10": 0.47, "rev-vdW-DF2": 0.38, "optB88-vdW": 0.49, "HSE06-D3(BJ)": 0.45, "ωB97M-V": 0.45, "spread": "0.11 eV (23%)"}, "vibrations": "calculated", "log10_prefactor_per_second_at_400_C": 13.6, "notes_on_the_results": {"doubts": ["One of its bonds parts where no saddle was located, so its saddle is that of another stage."]}}, "other_reactions": [{"equation": "MoO₂Cl₂ → MoO₂Cl* + Cl*", "r²SCAN+rVV10": {"reaction_energy_eV": -1.14}, "notes_on_the_results": {"doubts": ["At 400 °C its product mostly falls back."]}}, {"equation": "O–H* + MoO₂Cl₂ → O–MoOCl₂(OH)*", "r²SCAN+rVV10": {"reaction_energy_eV": -1.22}, "notes_on_the_results": {"doubts": ["At 400 °C its product mostly falls back.", "A path with a saddle 0.38 eV lower was passed over, for its poorer product or its other stages."]}}], "notes_on_the_results": {"doubts": ["D3's coefficients for Mo switch near these structures, by a step of about 0.09 eV for each such atom, so HSE06-D3(BJ)'s values are less sure."]}}}, "inhibitor_on_the_clean_surfaces": {"Mo(110)": {"cell": "1.12 nm², 64 atoms before the gas, 3×3 k-points and 540 eV", "whole_molecule": {"held_by": "2 bonds between its O and the face's Mo", "shortest_distances_Å": {"its O to the face's Mo": 2.25}, "its_most_stretched_bond": "P–O, by 4%", "bader_charge_of_the_bound_molecule_e": -0.18, "binding_energy_eV": {"r²SCAN+rVV10": -2.02, "rev-vdW-DF2": -1.75, "optB88-vdW": -1.84, "spread": "0.27 eV (13%)"}, "vibrations": "calculated", "desorption": {"log10_prefactor_per_second_at_400_C": 18.7, "log10_rate_constant_per_second": {"r²SCAN+rVV10": [-0.3, 3.9, 6.6], "rev-vdW-DF2": [2.2, 5.9, 8.2], "optB88-vdW": [1.3, 5.2, 7.7], "spread": [2.5, 2.0, 1.6]}}}, "fastest_reaction_by_r²SCAN+rVV10_at_400_C": {"equation": "BuPO₃H₂ → O₂P(OH)Bu* + H*, by O–H scission", "doubts": ["Some of these results are doubtful; see the notes after them."], "sort": "scission of its O–H bond", "lengths_at_its_top_Å": {"O–H, parting": 1.22}, "bader_charge_of_the_gas's_atoms_at_its_end_e": -1.27, "reaction_energy_eV": {"r²SCAN+rVV10": -3.9, "rev-vdW-DF2": -3.47, "optB88-vdW": -3.57, "spread": "0.43 eV (11%)"}, "vibrations": "calculated", "log10_prefactor_per_second_at_400_C": 12.9, "notes_on_the_results": {"doubts": ["Its reaction energy is that of a lower form of the product, to which no way was calculated."]}}, "other_reactions": [{"equation": "BuPO₃H₂ → C₄H₁₀O₃P* + H*, by C–H scission", "doubts": ["Some of these results are doubtful; see the notes after them."], "r²SCAN+rVV10": {"reaction_energy_eV": -2.58}, "notes_on_the_results": {"doubts": ["Its reaction energy is that of a lower form of the product, to which no way was calculated."]}}, {"equation": "BuPO₃H₂ → PC₄H₁₁O₂* + O*", "doubts": ["Some of these results are doubtful; see the notes after them."], "r²SCAN+rVV10": {"reaction_energy_eV": -3.51}, "notes_on_the_results": {"doubts": ["Its reaction energy is that of a lower form of the product, to which no way was calculated."]}}]}, "TiO₂": {"whole_molecule": {"held_by": "1 bond between its O and the face's Ti and 2 hydrogen bonds between its H and the face's O", "shortest_distances_Å": {"its O to the face's Ti": 2.06, "its H to the face's O": 1.65}, "its_most_stretched_bond": "O–H, by 4%", "bader_charge_of_the_bound_molecule_e": 0.05, "binding_energy_eV": {"r²SCAN+rVV10": -2.2, "rev-vdW-DF2": -1.96, "optB88-vdW": -2.23, "HSE06-D3(BJ)": -2.33, "ωB97M-V": -2.18, "spread": "0.37 eV (17%)"}, "vibrations": "calculated", "desorption": {"log10_prefactor_per_second_at_400_C": 20.9, "log10_rate_constant_per_second": {"r²SCAN+rVV10": [0.7, 5.2, 8.1], "rev-vdW-DF2": [3.0, 7.0, 9.6], "optB88-vdW": [0.4, 5.0, 7.9], "HSE06-D3(BJ)": [-0.5, 4.3, 7.3], "ωB97M-V": [0.9, 5.4, 8.2], "spread": [3.5, 2.7, 2.3]}}}, "fastest_reaction_by_r²SCAN+rVV10_at_400_C": {"equation": "OH* + BuPO₃H₂ → O₂P(OH)Bu* + H₂O (one of its paths)", "sort": "condensation of its O–H with the face's O–H group", "lengths_at_its_top_Å": {"O–H, parting": 1.12, "H–O, forming": 1.3, "Ti–O, forming": 2.46}, "reaction_energy_with_the_by_product_in_the_gas_eV": {"r²SCAN+rVV10": -1.29, "rev-vdW-DF2": -1.11, "optB88-vdW": -1.35, "HSE06-D3(BJ)": -1.38, "ωB97M-V": -1.29, "spread": "0.27 eV (21%)"}, "desorption_barrier_of_the_by_product_eV": {"r²SCAN+rVV10": 1.11, "rev-vdW-DF2": 0.95, "optB88-vdW": 1.01, "HSE06-D3(BJ)": 1.05, "ωB97M-V": 1.1, "spread": "0.16 eV (14%)"}, "vibrations": "calculated and estimated"}, "other_reactions": [{"equation": "BuPO₃H₂ → O₂P(OH)Bu* + H*, by O–H scission", "r²SCAN+rVV10": {"reaction_energy_eV": -2.41}, "notes_on_the_results": {"doubts": ["At 400 °C its product mostly falls back."]}}, {"equation": "OH* + BuPO₃H₂ → O₂P(OH)Bu* + H₂O (one of its paths)", "r²SCAN+rVV10": {"reaction_energy_with_the_by_product_in_the_gas_eV": -1.49}, "notes_on_the_results": {"doubts": ["No barrier was found.", "Bonds other than its own changed too, and the energies include that."]}}]}}, "inhibitor_layers": {"Mo(110)": {"form": "a layer of PC₄H₁₀O₃ from BuPO₃H₂, held by O–Mo bonds (BuPO₃H₂ → PC₄H₁₀O₃* + ½ H₂)", "doubts": ["Some of these results are doubtful; see the notes after them."], "height_Å": 8.9, "bonds_to_the_face": {"O–Mo": {"for_each_molecule": 2.8, "mean_Å": 2.26}}, "share_of_the_face_hidden_from_above": 1.0, "widest_opening_from_above_Å": 0.0, "widest_opening_with_one_missing_Å": 0.2, "energy_of_adding_the_first_eV": {"r²SCAN+rVV10": -3.11, "rev-vdW-DF2": -2.81, "optB88-vdW": -2.94, "spread": "0.30 eV (10%)"}, "loss_by_heat": {"equation": "2 PC₄H₁₀O₃* → PC₄H₁₀O₂* + PC₄H₉O₃* + HO*", "doubts": ["An acid's layer on a metal may also decompose by C–H scission, which wasn't searched, and so may go far sooner than this.", "Some of these results are doubtful; see the notes after them."], "reaction_energy_eV": {"r²SCAN+rVV10": 0.24, "rev-vdW-DF2": 0.19, "optB88-vdW": 0.3, "spread": "0.11 eV (46%)"}, "vibrations": "calculated and estimated", "log10_rate_of_crossing_its_top_per_molecule_per_second": {"r²SCAN+rVV10": [-1.7, 1.7, 3.8], "rev-vdW-DF2": [-0.3, 2.8, 4.7], "optB88-vdW": [-2.1, 1.4, 3.6], "spread": [1.8, 1.4, 1.1]}, "notes_on_the_results": {"doubts": ["By r²SCAN+rVV10 at 400 °C its product mostly falls back, so its rate of crossing is an upper limit on its decomposing by this path.", "In 2 PC₄H₁₀O₃* → PC₄H₁₀O₂* + PC₄H₉O₃* + HO* nothing was followed to the gas. Its products lie where the path ended, which may be far above their lowest places. So the molecule may decompose nearly as fast as it crosses that top.", "No result was reached for P–C scission, which might be fast."]}}, "loss_by_H₂": {"equation": "C₄H₁₀O₃P* + H₂ → BuPO₃H₂ + H*", "doubts": ["Some of these results are doubtful; see the notes after them."], "reaction_energy_with_the_by_product_in_the_gas_eV": {"r²SCAN+rVV10": 1.15, "rev-vdW-DF2": 0.74, "optB88-vdW": 1.12, "spread": "0.41 eV (36%)"}, "vibrations": "calculated", "log10_rate_per_molecule_per_second": {"r²SCAN+rVV10": [-6.6, -4.2, -2.8], "rev-vdW-DF2": [-7.2, -4.7, -3.2], "optB88-vdW": [-8.3, -5.5, -3.8], "spread": [1.7, 1.3, 1.0]}, "notes_on_the_results": {"doubts": ["Another proposed path, which might be lower, came to nothing in DFT.", "A stretch of its way has no located saddle, and a higher one may lie there.", "This is of H₂'s binding. No bound state of the whole molecule was found.", "The layer is crowded, in that its weakest molecule gains 1.9 eV less than a lone one in r²SCAN+rVV10. Any one molecule's loss can relieve that, so a fast loss may only thin the layer."]}}, "notes_on_the_results": {"doubts": ["The program warned of the cell with 10 molecules (density in vacuum)."]}}, "TiO₂": {"form": "a layer of PC₄H₁₀O₃ from BuPO₃H₂, held by O–Ti bonds, in place of some of the face's OH (BuPO₃H₂ + OH* → PC₄H₁₀O₃* + H₂O)", "molecules_in_the_cell": 5, "molecules_per_nm2": 3.4, "height_Å": 4.4, "bonds_to_the_face": {"O–Ti": {"for_each_molecule": 2.0, "mean_Å": 2.09}}, "hydrogen_bonds": {"its O–H to the face's O": {"for_each_molecule": 0.2, "mean_Å": 2.18}}, "share_of_the_face_hidden_from_above": 0.94, "widest_opening_from_above_Å": 1.8, "widest_opening_with_one_missing_Å": 2.3, "face's_protons_left_in_the_cell": {"O–H": 1}, "energy_of_adding_the_first_eV": {"r²SCAN+rVV10": -1.54, "rev-vdW-DF2": -1.34, "optB88-vdW": -1.51, "HSE06-D3(BJ)": -1.65, "ωB97M-V": -1.59, "spread": "0.31 eV (20%)"}, "loss_by_heat": {"equation": "BuPO₃H₂* → BuPO₃H₂", "doubts": ["Its energy is taken to rise all the way to its products, with no transition state.", "Some of these results are doubtful; see the notes after them."], "reaction_energy_with_the_by_product_in_the_gas_eV": {"r²SCAN+rVV10": 2.79, "rev-vdW-DF2": 2.52, "optB88-vdW": 2.93, "HSE06-D3(BJ)": 2.86, "ωB97M-V": 2.85, "spread": "0.41 eV (15%)"}, "vibrations": "calculated", "log10_rate_per_molecule_per_second": {"r²SCAN+rVV10": [-5.2, 0.6, 4.3], "rev-vdW-DF2": [-2.5, 2.7, 6.0], "optB88-vdW": [-6.5, -0.4, 3.5], "HSE06-D3(BJ)": [-5.9, 0.1, 3.9], "ωB97M-V": [-5.8, 0.2, 4.0], "spread": [4.0, 3.1, 2.5]}, "notes_on_the_results": {"doubts": ["No sound path was joined for this desorption, so a barrier above its products isn't ruled out.", "The layer is crowded, in that its weakest molecule gains 0.8 eV less than a lone one in r²SCAN+rVV10. Any one molecule's loss can relieve that, so a fast loss may only thin the layer."]}}, "loss_by_H₂": {"equation": "C₄H₁₀O₃P* + H₂ → BuPO₃H₂ + H*", "doubts": ["Some of these results are doubtful; see the notes after them."], "reaction_energy_with_the_by_product_in_the_gas_eV": {"r²SCAN+rVV10": 3.42, "rev-vdW-DF2": 3.17, "optB88-vdW": 3.52, "HSE06-D3(BJ)": 3.33, "ωB97M-V": 3.26, "spread": "0.35 eV (10%)"}, "vibrations": "calculated", "log10_rate_per_molecule_per_second": {"r²SCAN+rVV10": [-21.8, -14.5, -9.8], "rev-vdW-DF2": [-19.5, -12.6, -8.4], "optB88-vdW": [-22.8, -15.2, -10.4], "HSE06-D3(BJ)": [-21.0, -13.8, -9.3], "ωB97M-V": [-20.3, -13.3, -8.9], "spread": [3.3, 2.0]}, "notes_on_the_results": {"doubts": ["Its energy rises all the way to its products, with no transition state.", "Another proposed path, which might be lower, came to nothing in DFT.", "The layer is crowded, in that its weakest molecule gains 0.8 eV less than a lone one in r²SCAN+rVV10. Any one molecule's loss can relieve that, so a fast loss may only thin the layer."]}}}}, "precursor_on_a_full_layer": {"Mo(110)": {"note": "These take the layer as given, though r²SCAN+rVV10 doesn't show it to stay at 400 or 550 °C.", "cell": "1.54 nm², with 250 atoms in the slab and its layer, 2×2 k-points and a cutoff of 540 eV", "doubts": ["Some of these results are doubtful; see the notes after them."], "whole_molecule": {"held_by": "the charge that it has traded with the surface, with no bond or hydrogen bond, going by distances", "shortest_distances_Å": {"its Mo to an inhibitor's C": 3.59}, "height_of_its_Mo_above_the_undisturbed_layer's_highest_heavy_atom_Å": 2.9, "bader_charge_of_the_bound_molecule_e": -0.41, "binding_energy_eV": {"r²SCAN+rVV10": -0.76, "rev-vdW-DF2": -0.65, "optB88-vdW": -0.79, "spread": "0.14 eV (18%)"}, "vibrations": "estimated", "desorption": {"log10_prefactor_per_second_at_400_C": 16.4, "log10_rate_constant_per_second": {"r²SCAN+rVV10": [10.5, 11.9, 12.7], "rev-vdW-DF2": [11.5, 12.7, "at once"], "optB88-vdW": [10.2, 11.6, 12.5], "spread": [1.3, 1.1, null]}}}, "fastest_reaction_by_r²SCAN+rVV10_at_400_C": {"equation": "[C₄H₉O₃P]H* + MoO₂Cl₂ → [C₄H₉O₃P]MoOCl₂(OH)*, where the inhibitor's group is in square brackets", "doubts": ["Its way in between the inhibitors wasn't followed all the way from the gas, and may have a higher point.", "Some of these results are doubtful; see the notes after them."], "sort": "an attack at the inhibitor's own O–H", "lengths_at_its_top_Å": {"O–H, parting": 2.21, "H–O, forming": 0.97, "Mo–O, forming": 2.65}, "reaction_energy_eV": {"r²SCAN+rVV10": -0.56, "rev-vdW-DF2": -0.36, "optB88-vdW": -0.57, "spread": "0.21 eV (37%)"}, "vibrations": "estimated", "log10_prefactor_per_second_at_400_C": 11.5, "notes_on_the_results": {"doubts": ["Other bonds changed too, or an inhibitor was pushed up, and the energies include that."]}}, "notes_on_the_results": {"doubts": ["The bound precursor is partly or wholly an ion, with no bond to the face or the layer. Such ions repel, so this binding holds only for about one to a cell, and doesn't show that they would fill the sites. No hybrid checked that transfer of charge, which semilocal functionals tend to overstate."]}}, "TiO₂": {"note": "These take the layer as given, though r²SCAN+rVV10 doesn't show it to stay at 400 or 550 °C.", "doubts": ["Some of these results are doubtful; see the notes after them."], "not_searched": ["The clean face's reaction O–H* + MoO₂Cl₂ → O–MoOCl₂(OH)* wasn't searched here.", "The clean face's reaction MoO₂Cl₂ → MoO₂Cl* + Cl* wasn't searched here."], "whole_molecule": {"held_by": "bonding of its Mo to an inhibitor's O", "shortest_distances_Å": {"its Mo to an inhibitor's O": 2.27}, "height_of_its_Mo_above_the_undisturbed_layer's_highest_heavy_atom_Å": -0.7, "bader_charge_of_the_bound_molecule_e": -0.09, "binding_energy_eV": {"r²SCAN+rVV10": -0.72, "rev-vdW-DF2": -0.52, "optB88-vdW": -0.74, "HSE06-D3(BJ)": -0.75, "ωB97M-V": -0.79, "spread": "0.27 eV (38%)"}, "vibrations": "estimated", "desorption": {"log10_prefactor_per_second_at_400_C": 17.9, "log10_rate_constant_per_second": {"r²SCAN+rVV10": [11.6, 13.0, "at once"], "rev-vdW-DF2": ["at once", "at once", "at once"], "optB88-vdW": [11.3, "at once"], "HSE06-D3(BJ)": [11.2, 12.7, "at once"], "ωB97M-V": [10.9, 12.4, "at once"]}}}, "other_reactions": [{"equation": "O–H* + MoO₂Cl₂ → O–MoO₂Cl* + HCl", "doubts": ["Its way in between the inhibitors wasn't followed all the way from the gas, and may have a higher point.", "Some of these results are doubtful; see the notes after them."], "r²SCAN+rVV10": {"reaction_energy_with_the_by_product_in_the_gas_eV": 1.89}, "notes_on_the_results": {"doubts": ["Its saddle wasn't followed down to the reactants and the products.", "In the learned potential its products didn't keep the equation's bonds while they lay together on the surface, so only their energy apart is given.", "The search moved inhibitors by up to 2.0 Å across the face, and the energies include that. No barrier to those moves was calculated, so the layer may block more than this shows.", "Other bonds changed too, or an inhibitor was pushed up, and the energies include that."]}}], "notes_on_the_results": {"doubts": ["D3's coefficients for Mo switch near these structures, by a step of about 0.15 eV for each such atom, so HSE06-D3(BJ)'s values are less sure."]}}}, "precursor_on_a_layer_with_one_molecule_missing": {"Mo(110)": {"note": "These take the layer as given, though r²SCAN+rVV10 doesn't show it to stay at 400 or 550 °C.", "cell": "1.54 nm², with 232 atoms in the slab and its layer, 2×2 k-points and a cutoff of 540 eV", "doubts": ["Some of these results are doubtful; see the notes after them."], "not_searched": ["The products of scission of its Mo–O bond didn't keep their bonds as DFT relaxed them."], "whole_molecule": {"held_by": "the charge that it has traded with the surface, with no bond or hydrogen bond, going by distances", "shortest_distances_Å": {"its Mo to an inhibitor's H": 3.08}, "height_of_its_Mo_above_the_undisturbed_layer's_highest_heavy_atom_Å": 0.9, "bader_charge_of_the_bound_molecule_e": -0.6, "binding_energy_eV": {"r²SCAN+rVV10": -1.17, "rev-vdW-DF2": -0.96, "optB88-vdW": -1.19, "spread": "0.23 eV (20%)"}, "vibrations": "estimated", "desorption": {"log10_prefactor_per_second_at_400_C": 16.4, "log10_rate_constant_per_second": {"r²SCAN+rVV10": [6.5, 8.8, 10.1], "rev-vdW-DF2": [8.6, 10.4, 11.4], "optB88-vdW": [6.4, 8.6, 10.0], "spread": [2.2, 1.8, 1.4]}}}, "fastest_reaction_by_r²SCAN+rVV10_at_400_C": {"doubts": ["Its top is a structure with the whole precursor held where its way in between the inhibitors was hardest in the learned potential.", "Some of these results are doubtful; see the notes after them."], "sort": "scission of its Mo–Cl bond", "reaction_energy_eV": {"r²SCAN+rVV10": -1.74, "rev-vdW-DF2": -0.83, "optB88-vdW": -0.81, "spread": "0.93 eV (53%)"}, "vibrations": "from the clean face and estimated", "log10_prefactor_per_second_at_400_C": 11.8, "notes_on_the_results": {"doubts": ["A constrained structure stands in for its transition state, so its rate is rough.", "The search met a form of the layer that lies 0.32 eV below the one that it was given, and its energies count from that.", "Other bonds changed too, or an inhibitor was pushed up, and the energies include that."]}}, "notes_on_the_results": {"doubts": ["The bound precursor is partly or wholly an ion, with no bond to the face or the layer. Such ions repel, so this binding holds only for about one to a cell, and doesn't show that they would fill the sites. No hybrid checked that transfer of charge, which semilocal functionals tend to overstate.", "The search met a form of the layer that lies 0.32 eV below the one that it was given, and its energies count from that."]}}}, "comparison": {"about": "These are calculated steps on ideal slabs, and no forecast of whether or where a film grows, even where the methods agree. A rule that we built on such steps called 22 of 50 published cases of selective deposition rightly (44%), where always saying “no selectivity” gets 25. What follows comes from the same states as the rates above. The precursor's uptake is how often an empty site gains it for at least a second. Where the bound molecule stays that long, every collision is assumed to count, less any that a calculated saddle before that state turns back. Otherwise it's the collisions times the chance of its likeliest reaction that leaves its central atom there. It has a range where a product can fall back or carry that atom off, or where the whole molecule, if it ignored its neighbours, would fill most sites but leaves within a second, as the further step that uses that state up takes a second or no time. Where r²SCAN+rVV10 has a by-product leave within that second, its calculated exit is the further step, and gives no range. By our own criterion the inhibitor stays where a lone molecule takes the layer's form within 100 s at 100 Pa, and then can't return to the gas within a second. A form that loses an H to a metal, or an acidic one to a bare metallic nitride's N or a metal's adsorbed O (whose hop to the metal is assumed), stays instead unless it's over 0.2 eV uphill in free energy, with that H adsorbed or gone as H₂ at 0.1 Pa, and always where we lack the H's energy. The layer is then taken to be complete, unless heat removes one of its molecules, or takes one over the top of a scission on a metal (other than a β hydrogen's), within a second, which may only thin it, and the precursor then has no rate. Nor has it where a form that wouldn't last crosses such a top, or loses one of two fragments other than H, sooner than it returns to the gas. Otherwise, where no form stays the surface is taken to be clean, though a few molecules may still break there, and where only another form does, whose layer wasn't calculated, the precursor has no rate. A layer is full by our own cut-off on what a further molecule gains, and a missing molecule's site is as it was before the inhibitor came. Further bonds, cross-links and reactions of a molecule's leftover ligands are left out, and only a few sorts of loss were searched. A form that has given off a by-product is assumed not to return, though on a hydroxylated oxide it might, by taking a neighbouring OH's proton.", "the_inhibitor's_fate": {"Mo(110)": {"note": "These leave out a possible way of decomposing, which wasn't searched.", "r²SCAN+rVV10": ["stays", "thins or decomposes", "thins or decomposes"], "rev-vdW-DF2": ["stays but may not fill its layer", "thins or decomposes", "thins or decomposes"], "optB88-vdW": ["stays", "thins or decomposes", "thins or decomposes"]}, "TiO₂": {"r²SCAN+rVV10": ["stays", "thins or decomposes", "thins or decomposes"], "rev-vdW-DF2": ["stays", "thins or decomposes", "thins or decomposes"], "optB88-vdW": ["stays", "stays", "thins or decomposes"], "HSE06-D3(BJ)": ["stays", "thins or decomposes", "thins or decomposes"], "ωB97M-V": ["stays", "thins or decomposes", "thins or decomposes"]}}, "log10_of_the_precursor's_uptake_on_Mo(110)_over_that_on_TiO₂": {"without the inhibitor": {"r²SCAN+rVV10": [0.0, 0.0, 0.1], "rev-vdW-DF2": [0.0, 0.4, 1.1], "optB88-vdW": [0.0, 0.0, 0.3], "spread": [0.0, 0.4, 1.0]}}, "at_400_C": {"the inhibitor": "By r²SCAN+rVV10, on Mo(110) the inhibitor thins or decomposes, and on TiO₂ it thins or decomposes. On Mo(110) heat breaks up a better-held molecule of the layer in very roughly 10^-2 s (2 PC₄H₁₀O₃* → PC₄H₁₀O₂* + PC₄H₉O₃* + HO*, +0.2 eV), though its fragments may rejoin. What that leaves can differ from the calculated gap. On TiO₂ heat removes a better-held molecule of the layer in very roughly 10^-1 s (BuPO₃H₂* → BuPO₃H₂, +2.8 eV), which may only thin it, as it's crowded. What that leaves can differ from the calculated gap. By optB88-vdW, on TiO₂ it stays.", "without the inhibitor": "By r²SCAN+rVV10, on Mo(110) the precursor binds by 5.1 eV and stays, and is assumed to be taken up at every collision, which is an upper limit, as any barrier on its way in is left out. On Mo(110) its bound state already has a bond far longer than in the gas, and so is partly reacted. On TiO₂ the precursor is taken up by reacting (O–H* + MoO₂Cl₂ → O–MoO₂Cl* + HCl), at about 10^4 s⁻¹. On TiO₂ part of that reaction's way has no calculated top, so the rate may be too high. Its calculated uptake is within tenfold on the two by all 3 methods. It's over 1 s⁻¹ on both by all 3 methods."}}, "run_times": {"about": "Measured hours of all the calculations that this pair draws on, most of which other records share. A card is a GPU.", "programs": ["dft", "dft", "PET-MAD-S 1.6.0", "dft-python", "simple-dftd3 1.7"], "r²SCAN+rVV10": {"core_hours": 3269.76, "card_hours": 0.62}, "rev-vdW-DF2": {"core_hours": 276.55}, "optB88-vdW": {"core_hours": 341.13}, "HSE06-D3(BJ)": {"core_hours": 18.3, "card_hours": 0.29}, "ωB97M-V": {"core_hours": 179.89, "card_hours": 0.67}, "searches, and other runs": {"core_hours": 1309.09, "card_hours": 0.34}}}